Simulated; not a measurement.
{"formula": "Na3NpSb2Te6", "space_group": "C2/m", "property": "electric field gradients and quadrupole couplings", "method": {"name": "r²SCAN+rVV10", "program": "dft", "known_error": "In our tests on 74 crystals, none a known magnet or with a U, 83 quadrupole couplings lay typically 10% from the measured ones, but small ones can be far off, and in four salts with nearly degenerate d orbitals Fe's Mössbauer splittings were mostly 1.6 to 3 times too large."}, "notes": ["The gradients are for atoms at rest. Vzz is the tensor's principal value of largest size. A coupling is the size of eQVzz/h, for the isotope's tabulated quadrupole moment Q (Stone, IAEA, INDC(NDS)-0833, 2021). A site's number counts its element's sites in the structure's order.", "Spin–orbit coupling is left out, which can move the gradients at and beside Np, Sb and Te. In our tests it moved some heavy elements' by next to nothing, and Bi's in Bi₂Se₃ by over half.", "The gradients are those of the magnetic state, whose order, uneven filling of the orbitals or slight distortion can give a site a gradient or an asymmetry that the structure's symmetry forbids. Where it makes a site's atoms differ, the largest is given. An NQR line leaves out the hyperfine field of that order, which would split it.", "The remaining notes are on the crystal's structure and ground state.", "A partly filled 5f shell has several states in r²SCAN, and a calculation can end in one that is up to 0.1 eV per atom above the lowest, with another gap and another ranking of the magnetic orders.", "The ground state's moments on neptunium are the spins alone, without the orbital moments that spin–orbit coupling brings. The real moments on neptunium, and their order, may be quite different, or they may vanish.", "Spin–orbit coupling, which is left out, splits the 5f bands of neptunium, and may change the band gap markedly.", "With moments on an open 5f shell, the gap in r²SCAN+rVV10 was typically one to two thirds of HSE06's in our tests, both without spin–orbit coupling, which may narrow them.", "r²SCAN+rVV10 can choose the wrong magnetic order, or give one to a crystal that really has none."], "caution": "Some of these results are doubtful; see the notes after them.", "structure": {"cell": {"a": 7.679, "b": 13.302, "c": 7.879, "beta": 108.93}, "sites": [["Na", "2a", 0, 0, 0], ["Na", "4g", 0, 0.3328, 0], ["Np", "2d", 0, 0.5, 0.5], ["Sb", "4h", 0, 0.1671, 0.5], ["Te", "4i", 0.2381, 0, 0.7377], ["Te", "8j", 0.2491, 0.3292, 0.7359]], "relaxed_in": "r²SCAN+rVV10", "starting_structure": "a calculated one from the Alexandria database"}, "values": {"sites": {"Na1": {"Vzz_1e21_V_per_m2": -0.4, "asymmetry": 0.12, "isotope": "23Na", "quadrupole_coupling_size_MHz": 1.0, "highest_NQR_line_MHz": 0.503}, "Na2": {"Vzz_1e21_V_per_m2": 0.193, "asymmetry": 0.85, "isotope": "23Na", "quadrupole_coupling_size_MHz": 0.485, "highest_NQR_line_MHz": 0.27}, "Np": {"Vzz_1e21_V_per_m2": null}, "Sb": {"Vzz_1e21_V_per_m2": -1.84, "asymmetry": 0.15, "Vzz_axis": "at 57° to its shortest bond (to Te)", "isotope": "121Sb", "quadrupole_coupling_size_MHz": 24.1, "highest_NQR_line_MHz": 7.21}, "Te1": {"Vzz_1e21_V_per_m2": -24.9, "asymmetry": 0.03}, "Te2": {"Vzz_1e21_V_per_m2": -26.0, "asymmetry": 0.03}}}, "ground_state": {"method": "r²SCAN+rVV10", "program": "dft", "energy_above_hull_meV_per_atom": null, "magnetic_order": "antiferromagnetic"}, "notes_on_the_results": {"notes": ["In 10²¹ V/m², Vzz comes out as +1.13 (asymmetry 0.74) at Np. That isn't given as a value, since the f shell may be partly filled, and this calculation can't be relied on for which of its orbitals are filled.", "By Löwdin's projections, Sb's p orbital along the axis of Vzz holds 0.88 electrons, and the two across it 0.86 each on average. These counts move charge from anions to cations, so they compare only between sites with like neighbours, and to about 0.03 electron. In our tests an imbalance of under 0.2 electron followed the gradient poorly.", "Where the asymmetry is near 1, Vzz's sign and axis say little.", "The remaining notes are on the crystal's structure and ground state.", "The spins lie 7.7 Å or more apart and hardly couple, so they would be paramagnetic at all but the lowest temperatures.", "The f electrons can settle in several states here, and a plain start needn't reach the lowest. So after a first relaxation and search of the magnetic orders, the DFT code searched for it, on coarse settings and with no symmetry imposed. The r²SCAN+rVV10 structure and order were then found again, starting from that search's orbitals. A lower state may still exist, as in a larger cell. The crystal isn't compared with competing phases, since their orbitals weren't searched in that way. The ground state wasn't run with spin–orbit coupling, since such a run can't be started from chosen orbitals here."]}, "run_times": {"this_property": ["r²SCAN+rVV10 single point with electric field gradients (24 atoms, 64 k-points, spin-polarised): 8.2 min on 16 vCPUs (Intel Xeon).", "r²SCAN+rVV10 single point (24 atoms, 64 k-points, spin-polarised): 10 min on 16 vCPUs (Intel Xeon).", "Together these used 5.0 vCPU-hours."]}}